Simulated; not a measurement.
{"formula": "Co9S8", "space_group": "Fm-3m", "property": "optical response and colour of a metal", "method": {"name": "r²SCAN", "program": "dft", "known_error": "In our tests on 21 metals, its reflectance near 633 nm missed the measured one by 4 percentage points in the median, but by 19 to 28 in copper, TiN and AuAl₂, and in an earlier test by 38 in VN."}, "notes": ["The spectrum is that of independent particles, without local fields or spin–orbit coupling. The free electrons' damping isn't calculated, but taken as 0.1 eV. The transitions between bands are smeared by 0.1 eV, and their lifetimes, which would smooth peaks and dips, are left out.", "A reflectance is a flat surface's at normal incidence, and the colour is that of its mirror reflection in daylight. They and ε are means over polarisations. The film is free-standing and has that mean ε, and the sunlight is AM1.5G. The sphere is far smaller than the wavelength, and a value for a range is a mean over photon energy. The dip is the lowest clear local minimum from 390 to 750 nm, and its place is only rough.", "These are the figures of the magnetic order that is given, and can change much with that order. The plasma energy and colour can be far off if the moments are false. Its magnetic order, with its orbitals, has less symmetry than the structure, and so adds to any difference between polarisations. Domains, or warmth, would average that part out.", "The lowest plasmon is taken as the first energy at which ε₁ rises through zero with an ε₂ under 2, or under 5 if that zero is sharp. The strongest peak of energy loss can lie far higher.", "The remaining notes are on the crystal's structure and ground state.", "r²SCAN puts the magnetic metals Cr, Fe and Co too low in energy beside many of their compounds, so this crystal's energy above the hull may be too high."], "caution": "The crystal's structure or ground state is in some doubt; see the notes after the results.", "values": {"unscreened_plasma_energy_of_free_electrons_eV": 2.08, "lowest_plasmon_eV": 4.56, "interband_onset_eV": null, "width_of_clear_window_above_plasmon_eV": 0.0, "reflectance_percent": {"450 nm": 60, "550 nm": 62, "633 nm": 56, "650 nm": 55}, "permittivity_at_633_nm": {"ε1": 7.0, "ε2": 28}, "dip_in_reflectance": {"wavelength_nm": 690, "reflectance_percent": 54}, "interband_ε2": {"0.5 eV": 49, "0.75 eV": 47, "1 eV": 34, "1.25 eV": 30, "1.5 eV": 26, "2 eV": 29, "3 eV": 13, "5 eV": 1.7}, "colour_CIELAB": {"L*": 82, "a*": -4, "b*": 0, "C*": 4}, "sunlight_absorbed_by_an_opaque_piece_percent": 42, "daylight_through_a_10_nm_film_percent": 15, "absorption_of_a_small_sphere_in_water_um2_per_um3": {"400 to 700 nm": 13, "700 to 1350 nm": 4.3}, "mean_interband_ε2_from_800_to_2500_nm": 36}, "structure": {"cell": {"a": 9.724}, "sites": [["Co", "4a", 0, 0, 0], ["Co", "32f", 0.3738, 0.3738, 0.3738], ["S", "8c", 0.25, 0.25, 0.25], ["S", "24e", 0.2387, 0, 0]], "relaxed_in": "r²SCAN", "starting_structure": "a measured one from the Crystallography Open Database"}, "ground_state": {"method": "r²SCAN", "program": "dft", "energy_above_hull_meV_per_atom": 50, "magnetic_order": "antiferromagnetic", "kind_of_order_is_decided_in_this_method": false}, "notes_on_the_results": {"notes": ["The mean ε₁ first rises through zero at 0.23 eV, but with an ε₂ of 40 that is too damped to count as a plasmon. The lowest zero that is sharp, or has little loss, is the plasmon at 4.56 eV.", "Up to 8 eV, the mean ε₂ of the transitions between bands has local peaks of 50 at 0.6 eV and 7.8 at 5.7 eV. It is already over 1 at 0.3 eV, the lowest energy that is looked at, so no onset is given. It is over 1 at the plasmon, so no clear window, in which it would stay under 1, opens there.", "Between 0.5 and 5 eV, a small sphere of it in water absorbs with its most prominent peak at 4.25 eV, where its cross-section for each volume is 146 μm² per μm³ and ε is −2.5 + 2.6i. The sphere's plasmon needs ε₁ near −3.5 and a small ε₂.", "The remaining notes are on the crystal's structure and ground state.", "Its volume ends 6% smaller than in the measured structure from which it began, which is beyond the usual error.", "An atom of Co has a shortest bond of 2.32 Å, against 2.48 in the starting structure. So it may have ended in a lower spin state than the real crystal's, and then the structure, moments and gap aren't the real one's.", "Learned potentials relaxed some other structures of this formula and put them higher, and DFT didn't calculate them, so one may still be lower.", "The magnetic order is undecided, since the lowest states are too close to rank with confidence. DFT often gives a metal weak moments that the real one lacks, so this one's may not be real."]}, "run_times": {"this_property": ["r²SCAN single point with independent-particle optics (17 atoms, 7×7×7 k-mesh, 117 empty bands, spin-polarised): 44 min on 16 vCPUs (AMD EPYC)."]}}